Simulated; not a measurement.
{"material": "amorphous Ge₃₈As₁₉Se₄₃", "nominal_atomic_percent": {"As": 19.0, "Ge": 38.0, "Se": 43.0}, "how_its_cells_were_made": "A learned potential (a NEP) cooled 6 melts of about 100 atoms (starting temperature 1200 K) at 0.7 K/ps, under 0.3 GPa, and another, PET-MAD, annealed them. VASP, in r²SCAN+rVV10 without spin, then relaxed each glass's atoms and volume at 0 K. The melts were cooled under a load, which was chosen to bring six trial glasses near their measured densities. So fast a quench leaves more disorder than a real glass has, and the composition may really crystallise or unmix.", "cells": 6, "density": {"method": "The volume that VASP's r²SCAN+rVV10 gave after the learned potential's quench.", "known_error": "It was about 4% under the measured density in 32 chalcogenide glasses and films.", "g_per_cm3": 4.7}, "thermal_conductivity": {"method": "Calculated by the harmonic theory of Allen and Feldman, in r²SCAN+rVV10 without spin, by our plane-wave PAW DFT code. That relaxed each cell's atoms again at its volume, to 0.003 eV/Å, and found its force constants by perturbation theory, at 300 eV and Γ. They were interpolated to 4×4×4 wavevectors, with the long-ranged forces of the Born charges. Those forces are left out in cells 4 and 6, and the levels there are smeared by 0.05 eV. A mode's diffusivity sums its couplings to the others by the heat flux, and we gave that sum's delta function a Gaussian's standard deviation of 0.42 to 0.45 meV, which is four spacings of the lower half of the modes. The modes have Bose–Einstein statistics, and the structure is frozen at every temperature. Anharmonicity, the long free paths of sound waves, any electrons' heat and a film's interfaces are left out.", "known_error": "It usually reads low, and it failed its check on changes. For about 35 chalcogenide glasses and films at room temperature, it gave a median of about 0.75 of the measured value, and 0.6 to 1.15 for eight in ten. Most bulk selenides read about 0.7, as did Ge₂Sb₂Te₅, the best-measured film, while one laboratory's films and two Te-rich glasses mostly read high. It followed the changes among bulk Ge–Ga–Se glasses, but among like tellurides it did worse than assuming none. Other temperatures are unchecked, and many such glasses soften or crystallise below 600 K.", "numerical_tests": "In tests on about ten chalcogenide cells, another k-point moved the value at 300 K by up to 4%, and the recommended 500 eV by about 1% at most. Leaving out the Born charges' forces lowered it by 2 to 6%. VASP's force constants, with our own sum, gave 7% more in one cell. Twice the atoms moved GeSe₂'s by −1 ± 3%.", "cautions": ["Some of these results are doubtful; see the notes after them."], "at_300_k_w_per_m_k": 0.184, "its_standard_error_over_the_cells": 0.005, "by_cell_at_300_k_w_per_m_k": {"1": 0.18, "2": 0.184, "3": 0.162, "4": 0.185, "5": 0.192, "6": 0.202}, "thermal_diffusivity_at_300_k_mm2_per_s": 0.126, "by_temperature_w_per_m_k": {"100 K": 0.163, "150 K": 0.175, "200 K": 0.18, "250 K": 0.183, "300 K": 0.184, "400 K": 0.186, "500 K": 0.186, "600 K": 0.187}, "notes_on_the_results": {"cautions": ["In cell 5, some interpolated modes away from Γ are imaginary, and are left out.", "Cell 6: Its response to a field was very uneven, or off by over 10% by the program's estimate, so it was run again without the field."]}}, "minimum_thermal_conductivity": {"method": "Cahill and Pohl's formula, for comparison, with the speeds of sound from Voigt's averages of VASP's r²SCAN+rVV10 elastic constants. For those a learned potential proposed how the ions follow a strain.", "known_error": "It reads high. For about 35 chalcogenides, the value at 300 K was a median 1.3 times the measured one, and 1.1 to 2.1 for eight in ten. Such cells' Young's moduli average about 14% under the measured ones, so the speeds are probably a little low.", "longitudinal_and_transverse_speeds_km_per_s": [2.81, 1.57], "at_300_k_w_per_m_k": 0.36, "at_high_temperature_w_per_m_k": 0.37}, "thermodynamics": {"method": "Our harmonic sums over the same r²SCAN+rVV10 modes of our DFT code, at constant volume.", "known_error": "They weren't checked against measurements. They leave out anharmonicity, expansion, the glass transition and the configurational entropy.", "heat_capacity_j_per_g_k": {"100 K": 0.223, "150 K": 0.27, "200 K": 0.293, "250 K": 0.305, "300 K": 0.312, "400 K": 0.319, "500 K": 0.323, "600 K": 0.325}, "vibrational_entropy_at_300_k_j_per_k_and_mole_of_atoms": 39.0, "zero_point_energy_mev_per_atom": 27.8}, "vibrations": {"method": "Our sums over the same harmonic r²SCAN+rVV10 modes and Allen–Feldman diffusivities of our DFT code, with the cells pooled. A participation ratio is 1 where all atoms share a mode's energy equally.", "known_error": "They weren't checked against measurements. In four cells of various glasses, VASP's wavenumbers agreed within about 5 cm⁻¹ (root mean square). So small a cell describes the lowest band poorly, and overstates a localised mode's participation ratio.", "columns": ["per cent of the modes", "their mean diffusivity in mm²/s", "per cent of the conductivity at 300 K", "their mean participation ratio at Γ", "per cent of the infrared intensity at Γ, by the Born charges of cells 1, 2, 3 and 5"], "by_wavenumber_per_cm": {"0 to 20": [1.1, 0.788, 7.2, 0.24, 0.1], "20 to 40": [6.0, 0.357, 17.8, 0.46, 1.1], "40 to 60": [9.4, 0.255, 20.0, 0.46, 1.5], "60 to 80": [10.7, 0.199, 17.7, 0.46, 3.0], "80 to 100": [10.5, 0.155, 13.5, 0.48, 4.6], "100 to 120": [8.6, 0.12, 8.5, 0.45, 4.5], "120 to 140": [5.8, 0.078, 3.7, 0.33, 4.3], "140 to 160": [3.5, 0.04, 1.1, 0.17, 6.2], "160 to 180": [4.8, 0.044, 1.7, 0.21, 7.4], "180 to 200": [6.4, 0.04, 2.0, 0.2, 9.1], "200 to 220": [5.8, 0.033, 1.4, 0.16, 11.0], "220 to 240": [6.7, 0.026, 1.3, 0.15, 12.7], "240 to 260": [7.7, 0.032, 1.8, 0.18, 13.2], "260 to 280": [6.9, 0.028, 1.4, 0.16, 11.1], "280 to 300": [4.8, 0.018, 0.6, 0.1, 7.6], "300 to 320": [1.0, 0.006, 0.0, 0.05, 2.4], "320 to 340": [0.2, 0.002, 0.0, 0.02, 0.1]}}, "dielectric_response": {"method": "Perturbation theory in r²SCAN+rVV10 by our DFT code, on one shifted k-point, with the ions' part from the harmonic modes at Γ. One soft mode can dominate that part in a cell, so these are medians over cells 1, 2, 3 and 5.", "known_error": "These weren't checked against measurements, and defect levels in a quenched cell's gap can inflate them. In 99 chalcogenide cells the electronic constant was a median 6% above that of a method in VASP, and the static one 9%. In cells 1, 2, 3 and 5, the program warned that the k-points may be too few for this response.", "electronic_dielectric_constant": 11.1, "static_dielectric_constant": 16.9, "mean_born_charges_e": {"As": -0.1, "Ge": 2.0, "Se": -1.7}}, "run_times": ["r²SCAN+rVV10 relaxation, perturbation theory with a field and Allen–Feldman sums in our DFT code, 5 runs (97 to 103 atoms): 811 to 1,190 s each on 16 vCPUs (AMD EPYC).", "r²SCAN+rVV10 relaxation, perturbation theory and Allen–Feldman sums in our DFT code, 2 runs (103 atoms): 821 to 897 s each on 16 vCPUs (AMD EPYC)."]}